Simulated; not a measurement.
{"formula": "CaCeGeO5", "space_group": "C2/c", "property": "band gap", "method": {"name": "HSE06, without phonons or spin–orbit coupling, but for the values that name the coupling", "program": "dft", "known_error": "In our three tests on gaps that end in an empty f level, HSE06 without spin–orbit coupling lay 0 to 1.1 eV above the measured optical gap."}, "notes": ["The change that spin–orbit coupling makes to the gap is from HSE06 made self-consistent with it."], "structure": {"cell": {"a": 6.909, "b": 9.438, "c": 7.694, "beta": 110.45}, "sites": [["Ca", "4e", 0, 0.3422, 0.25], ["Ce", "4a", 0, 0, 0], ["Ge", "4e", 0, 0.6785, 0.25], ["O", "4e", 0, 0.0999, 0.25], ["O", "8f", 0.1324, 0.2104, 0.6453], ["O", "8f", 0.1595, 0.4391, 0.9165]], "relaxed_in": "r²SCAN", "starting_structure": "a calculated one from the Alexandria database"}, "values": {"band_gap_eV": 4.25, "gap_type": "direct", "valence_top_at": "Γ", "conduction_bottom_at": "Γ", "least_direct_gap_eV": 4.25, "band_gap_with_spin_orbit_eV": 4.12, "least_direct_gap_with_spin_orbit_eV": 4.12}, "ground_state": {"method": "r²SCAN", "program": "dft", "energy_above_hull_meV_per_atom": 103, "band_gap_eV": 2.54, "magnetic_order": "none"}, "run_times": {"this_property": ["HSE06 single point with band energies, 2 runs (16 atoms): 2.3 min (45 k-points, bands at 6 k-points) and 2.4 min (30 k-points, bands at 5 k-points) on 16 vCPUs (Intel Xeon).", "r²SCAN+SOC single point with band energies (16 atoms, 30 k-points, with a search for the band edges over many further k-points): 15 s on 16 vCPUs (AMD EPYC).", "HSE06+SOC single point with band energies (16 atoms, 30 k-points, bands at 1 k-point): 4.8 min on 16 vCPUs (AMD EPYC).", "Together these used 2.6 vCPU-hours."]}}